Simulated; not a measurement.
{"formula": "InNb3O9", "space_group": "P2_1", "property": "surface energy and band edges", "of": {"face": "(1 0 -2)", "termination": "2 O, with 2 O at 0.35 Å and O at 0.58 Å beneath it as cut"}, "method": {"name": "r²SCAN on a slab, with HSE06 for the band edges that are marked so", "program": "dft", "known_error": "In our tests on ten faces, ionisation energies were on average 0.4 eV off in HSE06 and 0.8 in r²SCAN, and up to 1.1 and 1.7 too low (MgO), and seven faces' affinities 0.3 and 0.4 eV off on average, and up to 0.9 and 1.2; the surface energy is untested."}, "notes": ["The band edges are the crystal's own, and leave out the face's states in the gap.", "The cut breaks 8.3 Nb–O (2.00 to 2.04 Å) and 2.1 In–O (2.16 Å) bonds per nm², for the two new faces together.", "The slab is bare and stoichiometric. A learned potential (PET-OMat) chose its cut and starting positions, from which r²SCAN relaxed it, with its middle held. A reconstruction may have been missed.", "The remaining notes are on the crystal's structure and ground state.", "In a wide-gap oxide of Ti, V, Nb, Ta, Mo or W, the gap in r²SCAN is typically 0 to 15% below the measured edge of absorption, by our tests."], "caution": "Some of these results are doubtful; see the notes after them.", "structure": {"cell": {"a": 5.095, "b": 7.496, "c": 8.265, "beta": 91.67}, "sites": [["In", "2a", 0.0255, 0, 0.4447], ["Nb", "2a", 0.0096, 0.1989, 0], ["Nb", "2a", 0.4703, 0.7595, 0.6941], ["Nb", "2a", 0.482, 0.243, 0.7011], ["O", "2a", 0.1183, 0.9743, 0.9759], ["O", "2a", 0.1535, 0.6569, 0.7815], ["O", "2a", 0.1513, 0.2956, 0.7919], ["O", "2a", 0.248, 0.2903, 0.4734], ["O", "2a", 0.2661, 0.6808, 0.4715], ["O", "2a", 0.3224, 0.2919, 0.1246], ["O", "2a", 0.3306, 0.6679, 0.1184], ["O", "2a", 0.3201, 0.988, 0.6512], ["O", "2a", 0.3877, 0.9856, 0.3156]], "relaxed_in": "r²SCAN", "starting_structure": "a calculated one from the Alexandria database", "slab": {"atoms": 156, "thickness_A": 19.5, "surface_cell": {"a": 7.5, "b": 12.93, "gamma": 90.0}}}, "values": {"surface_energy_J_per_m2": 0.73, "ionisation_energy_eV": 7.97, "electron_affinity_eV": 4.69, "ionisation_energy_hse06_eV": 8.73, "electron_affinity_hse06_eV": 4.44, "gap_at_face_eV": 2.59, "filled_surface_states_above_valence_top_eV": 0.69, "tensile_surface_stress_averaged_over_directions_N_per_m": 0.7, "outer_atoms_move_out_from_slab_middle_A": {"O": {"least": -0.19, "greatest": -0.07}}}, "ground_state": {"method": "r²SCAN", "program": "dft", "energy_above_hull_meV_per_atom": 58, "magnetic_order": "none"}, "notes_on_the_results": {"notes": ["The surface energy isn't converged with thickness: a thinner slab gives 0.8 J/m².", "The surface stress isn't converged with thickness: a thinner slab gives 1.1 N/m."]}, "run_times": {"this_property": ["The learned potential PET-OMat, first guess at the structure, which DFT may not use (26 atoms): 17 s on 4 vCPUs (Intel Xeon).", "The learned potential PET-OMat, screening and relaxations of candidate slabs, 5 runs: from 5.6 min (at most 200 atoms, 1 face) to 13 min (at most 128 atoms, 13 faces) on 16 vCPUs, summing to 45 min.", "r²SCAN relaxation in a fixed cell (104 atoms, 6 k-points, cell with vacuum, 15 steps): 4.2 min on 16 vCPUs (AMD EPYC).", "r²SCAN single point (104 atoms, 6 k-points, cell with vacuum): 55 s on 16 vCPUs (AMD EPYC).", "r²SCAN single point, 4 runs (26 atoms): from 22 s (36 k-points) to 6.5 min (693 k-points) on 4 vCPUs, summing to 7.8 min.", "r²SCAN relaxation in a fixed cell, 4 runs (cell with vacuum): from 54 s (52 atoms, 12 k-points, 12 steps) to 2.8 min (156 atoms, 6 k-points, 12 steps) on 16 vCPUs (AMD EPYC), summing to 6.3 min.", "r²SCAN single point, 7 runs (cell with vacuum): from 16 s (104 atoms, 2 k-points) to 4.1 min (78 atoms, 77 k-points) on 16 vCPUs (AMD EPYC), summing to 8.0 min.", "r²SCAN single point, 2 runs: 23 s (26 atoms, 48 k-points) and 32 s (52 atoms, 6 k-points, cell with vacuum) on 4 vCPUs (AMD EPYC).", "r²SCAN single point with band energies, 2 runs (cell with vacuum): 74 s (78 atoms, 12 k-points, bands at 22 k-points) and 3.5 min (156 atoms, 6 k-points, bands at 14 k-points) on 16 vCPUs (AMD EPYC).", "r²SCAN single point with band energies, 2 runs (26 atoms, bands at 1 k-point): 11 s (16 k-points) and 14 s (24 k-points) on 4 vCPUs (AMD EPYC).", "HSE06 single point with band energies (26 atoms, 16 k-points, bands at 4 k-points): 37 s on 16 vCPUs (AMD EPYC).", "HSE06 single point, 2 runs (cell with vacuum): 61 s (52 atoms, 6 k-points) and 95 s (104 atoms, 2 k-points) on 16 vCPUs (AMD EPYC).", "Together these used 20 vCPU-hours.", "These runs were for 4 cuts of its faces together."]}}